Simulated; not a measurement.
{"formula": "CoRuSe2", "space_group": "P-4m2", "property": "Mössbauer parameters", "of": {"nucleus": "99Ru"}, "method": {"name": "r²SCAN+rVV10", "program": "dft", "known_error": "In our tests its isomer shifts missed 11 measured ones by 0.06 mm/s on average, of a range of 1.9."}, "notes": ["The parameters are for atoms at rest. Velocities are for the γ ray of 89.4 keV. The coupling is eQVzz, for the excited level's tabulated quadrupole moment Q of +231 mb (Stone, IAEA, INDC(NDS)-0833, 2021).", "The isomer shift is against Ru metal, from the density at the nucleus by a straight line that is fitted to the measured shifts of 11 sites. Four of those are complex ions, which we calculated in salts of our own choice. We haven't compared this nucleus's calculated couplings with measured ones.", "The remaining notes are on the crystal's structure and ground state.", "r²SCAN puts the magnetic metals Cr, Fe and Co too low in energy beside many of their compounds, so this crystal's energy above the hull may be too high."], "structure": {"cell": {"a": 3.769, "c": 5.356}, "sites": [["Co", "1a", 0, 0, 0], ["Ru", "1b", 0.5, 0.5, 0], ["Se", "2g", 0, 0.5, 0.2638]], "relaxed_in": "r²SCAN+rVV10", "starting_structure": "a calculated one from the Alexandria database"}, "values": {"sites": {"Ru": {"isomer_shift_mm_per_s": -0.43, "quadrupole_coupling_mm_per_s": 0.06, "Vzz_1e21_V_per_m2": 0.77, "asymmetry": 0, "Vzz_axis": "along c"}}}, "ground_state": {"method": "r²SCAN+rVV10", "program": "dft", "energy_above_hull_meV_per_atom": 218, "magnetic_order": "none"}, "notes_on_the_results": {"notes": ["By Löwdin's projections, Ru's d orbitals hold 7.42 electrons, and dxy + dx²−y² − (dxz + dyz)/2 − dz² is −0.17, with z along the axis of Vzz. These counts move charge from anions to cations, so they compare only between sites with like neighbours, and to about 0.03 electron. A positive imbalance makes Vzz more positive, but uneven p orbitals, which aren't counted, often outweigh it."]}, "run_times": {"this_property": ["r²SCAN+rVV10 single point with electric field gradients, 2 runs (4 atoms): 13 s (5,120 k-points) and 25 s (13,230 k-points) on 16 vCPUs (AMD EPYC).", "r²SCAN+rVV10 single point (4 atoms, 2,704 k-points): 18 s on 4 vCPUs (AMD EPYC).", "Together these used 11 vCPU-minutes."]}}